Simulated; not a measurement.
{"formula": "Tl2ScCl5", "space_group": "Cmcm", "property": "electric field gradients and quadrupole couplings", "method": {"name": "r²SCAN+rVV10", "program": "dft", "known_error": "In our tests on 74 crystals, 83 quadrupole couplings of various elements lay typically 10% from the measured ones, and within 25% four times in five, though small ones can be far off."}, "notes": ["The gradients are for atoms at rest. Vzz is the tensor's principal value of largest size. A coupling is the size of eQVzz/h, for the isotope's tabulated quadrupole moment Q (Stone, IAEA, INDC(NDS)-0833, 2021). A site's number counts its element's sites in the structure's order.", "Spin–orbit coupling is left out, which can move the gradients at and beside Tl. In our tests it moved some heavy elements' by next to nothing, and Bi's in Bi₂Se₃ by over half.", "We haven't compared a gradient at Tl with measurement, so the known error doesn't cover it.", "The remaining notes are on the crystal's structure and ground state.", "The gap of a halide in r²SCAN+rVV10 is typically 25 to 35% too narrow, by our tests."], "caution": "Some of these results are doubtful; see the notes after them.", "structure": {"cell": {"a": 5.137, "b": 16.637, "c": 12.522}, "sites": [["Tl", "8f", 0, 0.139, 0.097], ["Sc", "4c", 0, 0.8397, 0.25], ["Cl", "4c", 0, 0.3244, 0.25], ["Cl", "8f", 0, 0.0563, 0.6148], ["Cl", "8f", 0, 0.2628, 0.6032]], "relaxed_in": "r²SCAN+rVV10", "starting_structure": "a calculated one from the Alexandria database"}, "values": {"sites": {"Tl": {"Vzz_1e21_V_per_m2": -4.42, "asymmetry": 0.27}, "Sc": {"Vzz_1e21_V_per_m2": 3.92, "asymmetry": 0.11, "isotope": "45Sc", "quadrupole_coupling_size_MHz": 20.9, "highest_NQR_line_MHz": 4.47}, "Cl1": {"Vzz_1e21_V_per_m2": 10.2, "asymmetry": 0.18, "Vzz_axis": "along a (towards a neighbouring Sc)", "isotope": "35Cl", "quadrupole_coupling_size_MHz": 20.1, "highest_NQR_line_MHz": 10.1}, "Cl2": {"Vzz_1e21_V_per_m2": 3.56, "asymmetry": 0.92, "Vzz_axis": "towards a neighbouring Sc", "isotope": "35Cl", "quadrupole_coupling_size_MHz": 7.03, "highest_NQR_line_MHz": 3.98}, "Cl3": {"Vzz_1e21_V_per_m2": 3.54, "asymmetry": 0.02, "Vzz_axis": "towards a neighbouring Sc", "isotope": "35Cl", "quadrupole_coupling_size_MHz": 6.99, "highest_NQR_line_MHz": 3.49}}}, "ground_state": {"method": "r²SCAN+rVV10", "program": "dft", "energy_above_hull_meV_per_atom": 99, "magnetic_order": "none"}, "notes_on_the_results": {"notes": ["By Löwdin's projections, Cl1's p orbital along the axis of Vzz holds 1.74 electrons, and the two across it 1.89 each on average; Cl2's p orbital along the axis of Vzz holds 1.77 electrons, and the two across it 1.85 each on average; Cl3's p orbital along the axis of Vzz holds 1.79 electrons, and the two across it 1.83 each on average. These counts move charge from anions to cations, so they compare only between sites with like neighbours, and to about 0.03 electron. In our tests an imbalance of under 0.2 electron followed the gradient poorly.", "Where the asymmetry is near 1, Vzz's sign and axis say little."]}, "run_times": {"this_property": ["r²SCAN+rVV10 single point with electric field gradients (16 atoms, 96 k-points): 15 s on 16 vCPUs (Intel Xeon).", "r²SCAN+rVV10 single point (16 atoms, 96 k-points): 26 s on 16 vCPUs (Intel Xeon).", "Together these used 11 vCPU-minutes."]}}